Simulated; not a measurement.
{"formula": "LiNi(SO4)2", "space_group": "P1", "property": "relaxed structure and formation energy", "method": {"name": "r²SCAN+U (U = 2.4 eV on Ni)", "program": "dft", "known_error": "On oxides and halides with a U in our tests, it missed measured formation enthalpies by 0.03 eV per atom and volumes by 1% on average. Its competing phases and elements may have used any of our builds. Put on one zero, their energies agreed within 0.13 meV per atom in nine of ten, but about one magnetic run in fifty ended in another state."}, "notes": ["A learned potential took the relaxation's first steps, and DFT finished it. No distortion of lower symmetry was looked for, except any that an order of spins or orbitals brings, so the crystal may be unstable against one.", "The hull is built from a list of measured and predicted phases of these elements, in the same method. Most of those were relaxed by a learned potential and then loosely by DFT, which in a few left the potential's cell as it was.", "The energies of the metals with a U, and of O₂, F₂ and Cl₂, each have a shift that is fitted to measured formation enthalpies.", "A label such as Li1 counts that element's sites, in the structure's order.", "The formation energy is relative to bcc Li, Ni's fitted energy, orthorhombic S₈ and O₂'s fitted energy.", "In our tests on oxides of divalent Mn or Ni, the gap in r²SCAN with a U was mostly too narrow, by up to 1.8 eV.", "r²SCAN+U can choose the wrong magnetic order, or give one to a crystal that really has none."], "caution": "Some of these results are doubtful; see the notes after them.", "values": {"formation_energy_eV_per_atom": -1.531, "energy_above_hull_meV_per_atom": 83, "band_gap_eV": 0.14, "gap_is_direct": false, "least_direct_gap_eV": 0.2, "density_g_per_cm3": 2.95, "volume_Å3_per_atom": 12.07, "magnetic_order": "ferrimagnetic", "kind_of_order_is_decided_in_this_method": false, "net_moment_μB_per_formula_unit": 0.33, "dimensions_of_bonding": 3, "is_polar": true, "nearest_neighbours_Å": {"S–O": 1.44, "Li–O": 1.87, "Ni–O": 1.94}, "neighbours": {"Li1 and Li3": "5 O (4 at 1.87 to 2.04 and 1 at 2.59 to 2.64 Å) [more O from 2.96 Å]", "Li2": "6 O at 2.00 to 2.22 Å [LiO₆ octahedron, uneven bonds, angles 82 to 102°]", "Ni1": "6 O at 1.94 to 2.01 Å [NiO₆ octahedron, angles 87 to 94°]", "Ni2 and Ni3": "6 O at 1.94 to 2.10 Å [NiO₆ octahedron, angles 80 to 103°]", "S1, S2, S3, S4, S5 and S6": "4 O at 1.44 to 1.54 Å", "O1, O7 and O22": "1 S at 1.44 to 1.45 Å and 1 Li at 2.00 to 2.04 Å", "O2, O4, O6, O9, O15 and O16": "1 S at 1.48 to 1.54 Å, 1 Li at 1.94 to 2.04 Å and 1 Ni at 1.95 to 2.10 Å", "O3, O5, O11, O12, O13, O14, O17, O18, O19, O20, O21 and O23": "1 S at 1.45 to 1.50 Å and 1 Ni at 1.94 to 2.06 Å (S–O–Ni 131 to 155°)", "O8": "1 S at 1.45 Å and 2 Li at 2.10 and 2.59 Å", "O10": "1 S at 1.46 Å and 2 Li at 1.88 and 2.22 Å", "O24": "1 S at 1.47 Å and 3 Li (1 at 1.87, 1 at 2.16 and 1 at 2.64 Å)"}, "shortest_distances_of_other_pairs_Å": {"Li–S": 2.8, "Li–Ni": 2.92, "Li–Li": 3.24}, "lowest_mixture_of_other_formulas": [{"formula": "NiSO4", "space_group": "Cmcm", "share_of_atoms": 0.5, "formation_energy_eV_per_atom": -1.521, "structure_is_from": "the Materials Project"}, {"formula": "Li2S2O7", "space_group": "Pnma", "share_of_atoms": 0.458, "formation_energy_eV_per_atom": -1.864, "structure_is_from": "the Materials Project"}, {"formula": "O2", "share_of_atoms": 0.042}], "energy_above_that_mixture_meV_per_atom": 83}, "structure": {"cell": {"a": 8.165, "b": 8.151, "c": 8.807, "alpha": 90.16, "beta": 117.11, "gamma": 119.42}, "sites": [["Li", "1a", 0, 0, 0], ["Li", "1a", 0.0834, 0.926, 0.6874], ["Li", "1a", 0.3113, 0.7514, -0.0017], ["Ni", "1a", 0.0642, 0.4129, 0.167], ["Ni", "1a", 0.6603, 0.2151, 0.555], ["Ni", "1a", 0.6877, 0.7228, 0.0951], ["S", "1a", 0.1726, 0.1216, 0.3736], ["S", "1a", 0.1668, 0.3254, 0.8783], ["S", "1a", 0.5701, 0.8103, 0.3734], ["S", "1a", 0.5975, 0.0299, 0.8854], ["S", "1a", 0.8659, 0.6031, 0.8798], ["S", "1a", 0.882, 0.5312, 0.3771], ["O", "1a", 0.0085, 0.6785, 0.5457], ["O", "1a", 0.0183, 0.9364, 0.2223], ["O", "1a", 0.0383, 0.5631, 0.3203], ["O", "1a", 0.0519, 0.5851, 0.0146], ["O", "1a", 0.0886, 0.2535, 0.3347], ["O", "1a", 0.1101, 0.2766, 0.0237], ["O", "1a", 0.1789, 0.0839, 0.5363], ["O", "1a", 0.2385, 0.1968, 0.8677], ["O", "1a", 0.3416, 0.5367, 0.9367], ["O", "1a", 0.3868, 0.9367, 0.8761], ["O", "1a", 0.387, 0.216, 0.3894], ["O", "1a", 0.3926, 0.6, 0.3244], ["O", "1a", 0.4974, 0.9394, 0.3884], ["O", "1a", 0.5733, 0.0595, 0.716], ["O", "1a", 0.6081, 0.8463, 0.2196], ["O", "1a", 0.6868, 0.9029, 0.9324], ["O", "1a", 0.6959, 0.543, 0.2386], ["O", "1a", 0.7156, 0.5715, 0.941], ["O", "1a", 0.747, 0.2206, 0.0313], ["O", "1a", 0.7422, 0.4612, 0.7078], ["O", "1a", 0.767, 0.3285, 0.387], ["O", "1a", 0.7665, 0.8524, 0.5335], ["O", "1a", 0.9731, 0.2825, 0.7122], ["O", "1a", 0.9847, 0.8051, 0.871]], "relaxed_in": "r²SCAN+U (U = 2.4 eV on Ni)", "before_relaxation": {"source": "a calculated one from the Alexandria database", "space_group": "P1", "cell": {"a": 8.358, "b": 8.373, "c": 9.001, "alpha": 90.35, "beta": 117.42, "gamma": 119.81}, "sites": [["Li", "1a", 0, 0, 0], ["Li", "1a", 0.1052, 0.9301, 0.7025], ["Li", "1a", 0.3251, 0.7499, 0.0069], ["Ni", "1a", 0.0844, 0.4174, 0.182], ["Ni", "1a", 0.6783, 0.2169, 0.5719], ["Ni", "1a", 0.6964, 0.7191, 0.099], ["S", "1a", 0.1827, 0.1161, 0.384], ["S", "1a", 0.1835, 0.3263, 0.8865], ["S", "1a", 0.5919, 0.8175, 0.3867], ["S", "1a", 0.607, 0.0278, 0.8923], ["S", "1a", 0.8831, 0.6073, 0.8899], ["S", "1a", 0.8877, 0.5257, 0.3858], ["O", "1a", 0.0092, 0.6741, 0.5539], ["O", "1a", 0.0258, 0.9374, 0.2247], ["O", "1a", 0.0465, 0.5593, 0.3371], ["O", "1a", 0.0655, 0.5919, 0.025], ["O", "1a", 0.112, 0.2505, 0.3481], ["O", "1a", 0.1282, 0.2799, 0.0266], ["O", "1a", 0.1838, 0.0654, 0.5386], ["O", "1a", 0.2567, 0.2055, 0.868], ["O", "1a", 0.355, 0.5371, 0.943], ["O", "1a", 0.3955, 0.9308, 0.879], ["O", "1a", 0.3973, 0.2036, 0.4034], ["O", "1a", 0.4163, 0.6127, 0.3435], ["O", "1a", 0.5244, 0.9459, 0.4067], ["O", "1a", 0.5818, 0.0592, 0.7248], ["O", "1a", 0.619, 0.8442, 0.231], ["O", "1a", 0.6929, 0.9022, 0.9348], ["O", "1a", 0.7116, 0.5418, 0.2484], ["O", "1a", 0.7295, 0.5727, 0.9438], ["O", "1a", 0.759, 0.2142, 0.0371], ["O", "1a", 0.764, 0.4658, 0.7186], ["O", "1a", 0.7786, 0.3292, 0.4014], ["O", "1a", 0.7923, 0.8649, 0.5444], ["O", "1a", 0.9887, 0.2808, 0.7201], ["O", "1a", 0.9964, 0.8064, 0.8793]]}}, "notes_on_the_results": {"notes": ["Through their 5 O, Li1 and Li3 each share edges with 1 Li, 1 Ni and 1 S, and corners with 1 Li (Li–O–Li 122°), 1 Ni and 3 S. Through its 6 O, Li2 shares edges with 2 Li, and corners with 6 S. Through its 6 O, Ni1 shares corners with 2 Li and 6 S. Through its 6 O, Ni2 shares corners with 6 S. Through its 6 O, Ni3 shares edges with 2 Li, and corners with 6 S. Through its 4 O, each S shares an edge with 0 to 1 Li, and corners with 1 to 3 Li and 3 Ni.", "No other structure of this formula was found to lie lower.", "The magnetic order is undecided, since the lowest states are too close to rank with confidence.", "Occupations of the d shells' natural orbitals, out of 1 for each spin, with U = 2.4 eV on Ni: Ni1, majority 1.00 × 3, 0.87, 0.85 and minority 1.00 × 3, 0.20, 0.19; Ni2, majority 1.00 × 3, 0.99 × 2 and minority 1.00, 0.99, 0.98, 0.11 × 2; Ni3, majority 1.00 × 3, 0.99, 0.87 and minority 1.00 × 3, 0.17, 0.14.", "The electrons with a U may settle in several states, and this is the lowest that a search found in this cell.", "The band gap is indirect, from Γ to the zone-boundary point k = (0.5, −0.5, 0). Both edges of the gap belong to the minority spin. The least direct gap within one spin lies at a point near k = (−0.35, 0.57, 0.08). Here k is in the reciprocal axes of the conventional cell."]}, "run_times": {"relaxation_and_ground_state": ["The learned potential PET-OMat, first guess at the structure, which DFT may not use (36 atoms): 18 s on 4 vCPUs (AMD EPYC).", "r²SCAN+U single point, 54 runs: from 18 s (36 atoms, 3×3×3 k-mesh, light settings) to 5.0 min (72 atoms, 63 k-points, spin-polarised) on 16 vCPUs (Intel Xeon), summing to 57 min.", "r²SCAN+U search for the lowest filling of the orbitals, 2 runs (36 atoms, 8 k-points, spin-polarised, light settings): 80 s to 4.8 min each on 4 vCPUs (Intel Xeon).", "r²SCAN+U relaxation, 4 runs (spin-polarised): from 91 s (36 atoms, 48 k-points, 6 steps) to 9.7 min (72 atoms, 24 k-points, 8 steps) on 16 vCPUs (Intel Xeon), summing to 19 min.", "r²SCAN+U single point with band energies, 3 runs (36 atoms, 126 k-points, spin-polarised): from 2.8 min (bands at 44 k-points) to 5.1 min (bands at 199 k-points) on 16 vCPUs (Intel Xeon), summing to 11 min.", "Together these used 24 vCPU-hours."]}}